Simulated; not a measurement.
{"formula": "Ba3In2P4", "space_group": "C2/c", "property": "point defect", "of": {"defect": "Ba on In's site"}, "method": {"name": "HSE06 supercell at one k-point, with the atoms held where r²SCAN+rVV10 left them after a search in PBEsol, and corrected for its size", "program": "VASP 6.6.1, with our DFT code for the band gap and the permittivities, and pydefect 0.10.1 for the correction"}, "notes": ["Charges from +3 to −1 were calculated, in a supercell of 54 atoms whose images lie 10.9 Å apart. There, at one mean-value k-point, away from Γ, VASP relaxed 18 defect structures with PBEsol, and then, with r²SCAN+rVV10, the best at each charge that the defect held. A relaxation stops, often at its first step in the second functional, once it is predicted to gain under 4 meV more in the first or 8 meV in the second, and that gain is counted. One that runs out of steps may have up to 50 meV left. The size correction (after Kumagai and Oba) uses a static permittivity of 16 to 21 by axis.", "This Ba has no valence electron left to give once the defect's charge is −1, so at +1 the further holes are on the host's atoms. Only the nearest neighbours are listed, so longer bonds may be left out.", "The remaining notes are on the crystal's structure and ground state.", "The gap in r²SCAN+rVV10 is typically 20 to 30% too narrow, by our tests."], "caution": "The crystal's structure or ground state is in some doubt; see the notes after the results.", "structure": {"cell": {"a": 14.012, "b": 10.871, "c": 7.07, "beta": 90.14}, "sites": [["Ba", "4e", 0, 0.0989, 0.25], ["Ba", "8f", 0.1225, 0.3705, 0.5438], ["In", "8f", 0.2037, 0.1224, 0.9158], ["P", "8f", 0.1162, 0.3253, 0.027], ["P", "8f", 0.1581, 0.0854, 0.568]], "relaxed_in": "r²SCAN+rVV10", "starting_structure": "a calculated one from the Materials Project"}, "values": {"host_band_gap_eV": 1.82, "stable_charges": [1, -1], "transition_levels": [{"charges": "+1/-1", "above_valence_band_eV": 0.7, "below_conduction_band_eV": 1.12}]}, "ground_state": {"method": "r²SCAN+rVV10", "program": "our DFT code", "energy_above_hull_meV_per_atom": 0, "magnetic_order": "none"}, "notes_on_the_results": {"notes": ["VASP then ran HSE06 on five of the defect's structures and on the perfect cell, with the atoms held. Those are the states that were stable in r²SCAN or might become so, and the hybrid hasn't tested any other charge. The valence-band top is the perfect cell's highest level, moved by r²SCAN's step from its k-point to the true top, and the gap of 1.8 eV is HSE06's by our DFT code.", "As the Fermi level rises through the gap, the defect's charge goes from +1 to −1. (+1/−1) lies 0.70 eV above the valence-band top and 1.12 eV below the conduction-band bottom. It takes more than one electron at once (negative U), and there the charge 0 lies 0.41 eV higher.", "Counting from the valence-band top, the study from r²SCAN+rVV10's energies, in the same gap, has (+1/−1) at 0.65 eV.", "At a charge of −1, it has 4 P at 2.96 to 3.01 Å and 1 In at 3.29 Å, where In had 4 P at 2.57 to 2.64 Å and 1 In at 3.28 Å. At a charge of +1, it has 4 P at 3.00 to 3.11 Å and 1 In at 3.40 Å, where In had 4 P at 2.57 to 2.64 Å and 1 In at 3.28 Å, and lies 0.7 Å off the site, and one P atom has moved 1.1 Å away from the defect's site, and two P have formed a bond of 2.27 Å.", "The remaining notes are on the crystal's structure and ground state.", "Learned potentials relaxed some other structures of this formula and put them higher, and DFT didn't calculate them, so one may still be lower."], "on_the_method": {"known_error": "This sort of defect wasn't checked systematically, but donors' levels deeper than 0.1 eV were 0.3 eV from measured ones on average, and anion vacancies' 0.5 eV."}}, "run_times": {"this_property": ["Our DFT code, r²SCAN single point (18 atoms, 24 k-points): 9 s on 4 vCPUs (AMD EPYC).", "Our DFT code, r²SCAN single point (18 atoms, 90 k-points): 9 s on 16 vCPUs (AMD EPYC).", "Our DFT code, r²SCAN single point with band energies, 3 runs (18 atoms, 24 k-points): from 9 s (bands at 15 k-points) to 17 s (bands at 58 k-points) on 16 vCPUs (AMD EPYC), summing to 36 s.", "Our DFT code, HSE06 single point with band energies (18 atoms, 30 k-points, bands at 3 k-points): 4.6 min on 32 vCPUs (AMD EPYC).", "Our DFT code, r²SCAN single point with band energies (18 atoms, 36 k-points, bands at 4 k-points): 23 s on 4 vCPUs (AMD EPYC).", "Our DFT code, r²SCAN DFPT Γ-point phonons, permittivity and Born charges with their ground state (18 atoms, 30 k-points, further k-points of its own for the field's response): 2.4 min on 16 vCPUs (AMD EPYC).", "pydefect, finite-size charge corrections, 30 runs: 2 to 4 s each on 4 vCPUs, summing to 74 s.", "Its runs, timed or not, include those on the perfect crystal, and the semilocal search for the defect's structures."]}}